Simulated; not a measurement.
{"formula": "Zr3Cu4P2", "space_group": "P-62m", "property": "electric field gradients and quadrupole couplings", "method": {"name": "r²SCAN", "program": "dft", "known_error": "In our tests on 74 crystals, 83 quadrupole couplings of various elements lay typically 10% from the measured ones, and within 25% four times in five, though small ones can be far off."}, "notes": ["The gradients are for atoms at rest. Vzz is the tensor's principal value of largest size. A coupling is the size of eQVzz/h, for the isotope's tabulated quadrupole moment Q (Stone, IAEA, INDC(NDS)-0833, 2021). A site's number counts its element's sites in the structure's order."], "caution": "Some of these results are doubtful; see the notes after them.", "values": {"sites": {"Zr": {"Vzz_1e21_V_per_m2": 2.01, "asymmetry": 0.66, "isotope": "91Zr", "quadrupole_coupling_size_MHz": 8.57, "highest_NQR_line_MHz": 2.4}, "Cu1": {"Vzz_1e21_V_per_m2": -4.78, "asymmetry": 0.0, "Vzz_axis": "along c", "isotope": "63Cu", "quadrupole_coupling_size_MHz": 25.4, "highest_NQR_line_MHz": 12.7}, "Cu2": {"Vzz_1e21_V_per_m2": -4.15, "asymmetry": 0.95, "Vzz_axis": "along c", "isotope": "63Cu", "quadrupole_coupling_size_MHz": 22.1, "highest_NQR_line_MHz": 12.6}, "P": {"Vzz_1e21_V_per_m2": -2.58, "asymmetry": 0.0}}}, "structure": {"cell": {"a": 6.287, "c": 3.915}, "sites": [["Zr", "3f", 0.4158, 0, 0], ["Cu", "1a", 0, 0, 0], ["Cu", "3g", 0.7538, 0, 0.5], ["P", "2d", "1/3", "2/3", 0.5]], "relaxed_in": "r²SCAN", "starting_structure": "a calculated one from the Alexandria database"}, "ground_state": {"method": "r²SCAN", "program": "dft", "energy_above_hull_meV_per_atom": 42, "magnetic_order": "none"}, "notes_on_the_results": {"notes": ["By Löwdin's projections, Cu1's d orbitals hold 9.67 electrons, and dxy + dx²−y² − (dxz + dyz)/2 − dz² is −0.04, with z along the axis of Vzz; Cu2's d orbitals hold 9.69 electrons, and dxy + dx²−y² − (dxz + dyz)/2 − dz² is −0.02, with z along the axis of Vzz. These counts move charge from anions to cations, so they compare only between sites with like neighbours, and to about 0.03 electron. A positive imbalance makes Vzz more positive, but uneven p orbitals, which aren't counted, often outweigh it.", "At Zr and P, a coarser mesh of k-points may change the gradient by up to a quarter, or by 0.04 × 10²¹ V/m² where it is small.", "Where the asymmetry is near 1, Vzz's sign and axis say little."]}, "run_times": {"this_property": ["r²SCAN single point with electric field gradients (9 atoms, 3,549 k-points): 22 s on 16 vCPUs (AMD EPYC).", "r²SCAN single point with electric field gradients (9 atoms, 1,600 k-points): 50 s on 4 vCPUs (Intel Xeon).", "r²SCAN single point (9 atoms, 832 k-points): 27 s on 4 vCPUs (AMD EPYC).", "Together these used 11 vCPU-minutes."]}}